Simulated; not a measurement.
{"material": "amorphous Hf₅₄Y₂₄Al₁₁Ti₁₁ oxide", "nominal_atomic_percent": {"Al": 3.89, "Hf": 19.12, "O": 64.6, "Ti": 3.89, "Y": 8.5}, "how_its_cells_were_made": "The learned potential PET-MAD-S 1.6 cooled 6 melts of about 99 atoms (starting temperature 4200 to 4500 K) at 92 to 99 K/ps, with its pressure corrected to DFT's, to 45% of their starting temperature, and then to 300 K in a few ps. VASP, in r²SCAN+rVV10 without spin, then relaxed each glass's atoms and volume at 0 K. Springs kept the hot anions from pairing. So fast a quench leaves more disorder than a real glass has, and the composition may really crystallise or unmix.", "cell": "Number 2 of 6. One cell's values scatter about the glass's.", "atoms_in_the_cell": {"Al": 4, "Hf": 19, "O": 64, "Ti": 4, "Y": 8}, "structure": {"method": "A learned potential's quench, last relaxed in r²SCAN+rVV10 by our DFT code.", "cubic_cell_side_angstrom": 10.547, "positions_angstrom": {"Al": [[1.88, 1.47, 7.69], [0.74, 10.52, 4.9], [5.85, 7.97, 0.57], [3.05, 9.58, 7.07]], "Hf": [[9.27, 5.05, 7.59], [4.74, 5.41, 2.26], [3.23, 6.59, 4.83], [9.92, 5.45, 4.38], [6.17, 8.49, 6.18], [6.61, 5.08, 5.58], [0.06, 2.57, 9.87], [7.37, 2.84, 9.08], [0.74, 9.44, 9.65], [10.28, 2.56, 2.71], [7.67, 7.3, 2.82], [4.24, 9.02, 2.93], [8.19, 0.27, 0.94], [7.9, 8.18, 9.33], [1.02, 7.96, 2.83], [2.1, 0.58, 1.9], [8.3, 2.34, 5.18], [1.05, 7.18, 7.56], [5.53, 1.81, 3.48]], "O": [[5.82, 7.88, 2.39], [6.87, 5.36, 2.17], [4.29, 3.7, 8.04], [8.25, 9.26, 2.33], [1.89, 2.76, 2.17], [1.29, 9.31, 1.08], [6.3, 3.14, 5.15], [2.81, 5.03, 6.01], [9.67, 6.98, 2.69], [4.62, 8.35, 4.79], [3.19, 0.89, 0.26], [7.93, 6.09, 4.44], [4.98, 6.39, 0.46], [1.08, 1.23, 3.73], [10.44, 4.62, 2.5], [7.47, 8.64, 4.63], [2.55, 7.92, 6.37], [2.9, 4.87, 3.3], [6.83, 1.66, 1.54], [4.2, 8.86, 0.75], [0.75, 7.39, 9.64], [1.78, 0.07, 6.31], [3.1, 6.04, 8.58], [3.46, 0.85, 7.99], [4.1, 1.9, 4.9], [10.11, 6.4, 6.28], [2.25, 9.57, 3.43], [8.61, 4.29, 5.81], [0.74, 5.15, 8.05], [1.76, 2.84, 6.65], [9.06, 0.92, 2.84], [4.25, 0.49, 2.66], [8.65, 3.63, 0.43], [5.76, 1.57, 9.1], [10.34, 9.22, 4.12], [1.18, 6.59, 4.31], [5.91, 6.62, 6.74], [3.32, 4.69, 0.7], [7.62, 9.14, 7.53], [8.59, 1.32, 9.73], [6.72, 9.66, 0.14], [1.3, 6.48, 1.4], [9.43, 3.23, 8.37], [10.54, 8.88, 7.73], [5.2, 3.43, 2.33], [10.48, 3.38, 4.6], [2.65, 9.03, 8.8], [5.1, 5.69, 4.33], [0.19, 1.31, 0.96], [8.2, 3.24, 3.22], [6.12, 3.91, 10.31], [3.22, 7.27, 2.78], [7.71, 7.27, 0.66], [0.65, 4.25, 0.17], [1.98, 2.85, 9.08], [9.58, 0.65, 5.53], [8.77, 6.4, 8.97], [9.29, 9.48, 10.06], [7.55, 1.79, 7.08], [7.02, 0.75, 4.46], [5.87, 7.87, 9.22], [4.88, 9.76, 7.03], [0.54, 0.79, 8.69], [7.08, 4.51, 7.77]], "Ti": [[2.46, 4.34, 7.73], [7.2, 3.61, 1.6], [8.59, 10.03, 3.98], [1.8, 4.6, 1.71]], "Y": [[9.09, 0.2, 7.7], [5.38, 5.64, 8.84], [4.04, 2.79, 10.15], [2.87, 7.15, 10.51], [4.67, 10.15, 9.53], [2.32, 3.11, 4.61], [9.81, 5.93, 0.54], [5.17, 1.76, 6.87]]}}, "density": {"method": "The volume that VASP's r²SCAN+rVV10 gave after the learned potential's quench.", "known_error": "It was 4% from the measured density (root mean square) in 45 oxide glasses and dense films.", "g_per_cm3": 7.68}, "thermal_conductivity": {"method": "Calculated by the harmonic theory of Allen and Feldman, in r²SCAN+rVV10 without spin, by our plane-wave PAW DFT code. That relaxed the cell's atoms again at its volume, to 0.003 eV/Å, and found its force constants by perturbation theory, at 500 eV and Γ. They were interpolated to 4×4×4 wavevectors, with the long-ranged forces of the Born charges. A mode's diffusivity sums its couplings to the others by the heat flux, and we gave that sum's delta function a Gaussian's standard deviation of 1.2 meV, which is four spacings of the lower half of the modes. The modes have Bose–Einstein statistics, and the structure is frozen at every temperature. Anharmonicity, the long free paths of sound waves, any electrons' heat and a film's interfaces are left out.", "known_error": "It usually reads low, and it failed its check on films. For about 55 bulk oxide glasses at room temperature, it gave a median 0.8 of the measured value, and 0.65 to 1.1 for eight in ten. About a quarter of those were measured as diffusivities, which we multiplied by our own heat capacities. For 19 oxide and nitride films the median was 0.8 too, but that range was 0.5 to 1.6, and it predicted the changes between one laboratory's films no better than assuming none. In–Zn and In–Ga–Zn oxides read 0.45 to 0.75, and no oxide of Hf or Zr could be checked. Other temperatures are nearly unchecked, and the cold values can be much lower still, as Si₃N₄'s was at 100 K.", "at_300_k_w_per_m_k": 0.932, "along_x_y_and_z_at_300_k_w_per_m_k": [0.906, 0.975, 0.914], "by_temperature_w_per_m_k": {"100 K": 0.435, "150 K": 0.622, "200 K": 0.761, "250 K": 0.861, "300 K": 0.932, "400 K": 1.02, "500 K": 1.07, "600 K": 1.1}}, "dielectric_response": {"method": "Perturbation theory in r²SCAN+rVV10 by our DFT code, on a shifted 2×2×2 mesh, with the ions' part from the harmonic modes at Γ. One soft mode can dominate that part in a cell.", "known_error": "These weren't themselves checked against measurements. In 356 oxide cells both constants were a median 2% above those of a method in VASP, whose static constant erred by about 25% against measured oxides. That one was 1.6 to 1.8 times too high for five of nine films with much La or Zr, and only 0.4 to 0.6 of the four highest measured constants, those of Nb₂O₅, SrTa₂O₆, LaLuO₃ and a bismuth borate.", "electronic_dielectric_constant": 4.45, "static_dielectric_constant": 24.9, "mean_born_charges_e": {"Al": 3.04, "Hf": 5.02, "O": -2.49, "Ti": 5.03, "Y": 3.91}}, "run_times": ["r²SCAN+rVV10 relaxation, perturbation theory with a field and Allen–Feldman sums in our DFT code (99 atoms): 692 s on 16 vCPUs (AMD EPYC)."]}